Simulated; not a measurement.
{"material": "amorphous Si₀.₇Al₀.₃O₁.₃₅N₀.₃₄ on GaN", "family": "amorphous insulators on GaN and silicon carbide", "design": {"channel": "GaN", "host": "Si", "guest": "Al", "share": 0.3, "nitrogen": 0.2}, "what": "one cell of amorphous Si₀.₇Al₀.₃O₁.₃₅N₀.₃₄", "formula": "Al13N15O59Si31", "method": "Quenched from the melt with the learned potential PET-MAD, which also gave the vibrations, and relaxed with its cell in r²SCAN (our DFT code). The gap with vibrations is from one snapshot, so its difference from the gap at rest is noisy. A gap is at Γ. It passes over one filled level for every 20 anions, and up to as many empty ones that are spread over fewer than ten atoms. The optical permittivity is from r²SCAN in VASP.", "check_against_measurements": {"summary": "Barriers for holes were compared with 18 photoemission values from three groups, mostly of simple oxides on GaN. A change of insulator within one group's values was 0.63 eV off, against 1.03 eV for predicting no change, but among the metal oxides alone it was hardly better than predicting no change. Barriers for electrons failed the same check (1.6 eV off, no better than no change), and oxynitrides, the interface's own dipole and the other properties are unchecked.", "properties": {"barrier for holes": {"bar": "missed, with an error in a change of 0.63 eV, where 0.5 was allowed and predicting no change gives 1.03", "least_change_taken_as_resolved": "0.65 eV"}}, "failed": {"barrier for electrons": "an error in a change of 1.63 eV, against a bar of 0.50 and 1.60 for predicting no change"}}, "known_limit": "Against 12 measured cases on GaN and SiC, ten of this method's conduction edges were within about 0.8 eV, as often high as low. MgO's was about 3 eV too low, and that of an oxide of Al and Ti 1.5 eV too high. So a change in the barrier for electrons between insulators was no better than predicting none.", "caveats": ["By our own rule, a cell is partly crystallised if its cations' strongest Bragg peak is over half a perfect crystal's. Glassy ones have 0.15 to 0.4 of it, and some lie between.", "The hybrid's gaps of these glasses can miss those of real films by about 2 eV either way. Silica's is 9.9 eV against a measured 8.9 (Afanas'ev and Stesmans, 2000), and MgO's barriers on GaN are 2.3 eV for holes and 0.1 for electrons, against a measured 1.2 and 2.8 (Supardan and colleagues, 2019)."], "quench_ps": 13.8, "partly_crystallised": false, "density_g_cm3": 2.449, "optical_permittivity_zz": 2.5, "gap_ev": {"r2scan": 4.436, "hse06": 5.388, "dielectric_dependent_pbe0": 7.533, "dielectric_dependent_pbe0_with_vibrations": 7.325}, "cations": {"Al": {"anions_around": 4.077, "median_bond_angstrom": 1.81}, "Si": {"anions_around": 4.0, "median_bond_angstrom": 1.647}}, "largest_force_left_ev_angstrom": 0.053, "structure_from_learned_potential": {"lattice_angstrom": [[11.775, 0.0, 0.0], [0.0, 11.775, 0.0], [0.0, 0.0, 11.775]], "sites_fractional": [["O", 0.166, 0.8805, 0.0416], ["Al", 0.3339, 0.4799, 0.6332], ["O", 0.6339, 0.1699, 0.2686], ["O", 0.3398, 0.5945, 0.1346], ["Si", 0.6479, 0.5235, 0.2997], ["O", 0.1248, 0.3053, 0.2585], ["Al", 0.82, 0.4632, 0.1435], ["O", 0.897, 0.2028, 0.9187], ["O", 0.9126, 0.2299, 0.3834], ["Al", 0.0329, 0.2614, 0.9043], ["O", 0.1228, 0.1985, 0.7976], ["O", 0.9492, 0.534, 0.0726], ["N", 0.5434, 0.3048, 0.8983], ["O", 0.6164, 0.7892, 0.6281], ["O", 0.3364, 0.6264, 0.6327], ["O", 0.0308, 0.0632, 0.3207], ["O", 0.0183, 0.753, 0.6828], ["O", 0.6478, 0.3853, 0.3032], ["Si", 0.837, 0.0993, 0.8424], ["Si", 0.6955, 0.0942, 0.172], ["O", 0.0589, 0.3639, 0.4723], ["O", 0.9466, 0.8283, 0.0062], ["O", 0.7392, 0.3692, 0.796], ["O", 0.4868, 0.0216, 0.8536], ["O", 0.9618, 0.4003, 0.8916], ["Al", 0.3522, 0.8471, 0.3575], ["Si", 0.5346, 0.3941, 0.6176], ["O", 0.2995, 0.4348, 0.3348], ["Al", 0.4724, 0.1363, 0.6671], ["Al", 0.947, 0.266, 0.5279], ["O", 0.808, 0.9874, 0.9205], ["Si", 0.4232, 0.6342, 0.2328], ["N", 0.6414, 0.9102, 0.4375], ["Al", 0.8068, 0.6918, 0.3447], ["Si", 0.2482, 0.857, 0.9351], ["O", 0.3555, 0.7063, 0.3223], ["N", 0.0699, 0.1833, 0.5823], ["Si", 0.6609, 0.6963, 0.1334], ["O", 0.9849, 0.6221, 0.862], ["Si", 0.0606, 0.1026, 0.6977], ["N", 0.2264, 0.9269, 0.3536], ["N", 0.3033, 0.3564, 0.8832], ["O", 0.4035, 0.1579, 0.9976], ["Si", 0.5096, 0.9147, 0.7584], ["O", 0.3508, 0.7724, 0.9621], ["Si", 0.1251, 0.8367, 0.7062], ["O", 0.8446, 0.8029, 0.4327], ["Si", 0.1083, 0.9531, 0.2974], ["N", 0.7042, 0.1423, 0.8146], ["Si", 0.3676, 0.0896, 0.8841], ["Si", 0.1606, 0.2917, 0.5429], ["O", 0.9312, 0.0886, 0.7438], ["O", 0.4515, 0.5309, 0.936], ["O", 0.1457, 0.4983, 0.9669], ["N", 0.6366, 0.892, 0.8189], ["Si", 0.0194, 0.5988, 0.1869], ["Si", 0.61, 0.8876, 0.2979], ["O", 0.7176, 0.7642, 0.0318], ["O", 0.4507, 0.4427, 0.7334], ["O", 0.9266, 0.657, 0.2653], ["O", 0.6452, 0.4704, 0.6129], ["O", 0.5134, 0.5558, 0.2996], ["Si", 0.2541, 0.2756, 0.7691], ["Si", 0.2059, 0.4124, 0.2362], ["O", 0.0295, 0.8836, 0.2104], ["N", 0.6314, 0.1152, 0.0417], ["O", 0.8699, 0.5676, 0.6796], ["Si", 0.563, 0.2857, 0.2619], ["O", 0.4762, 0.8945, 0.2904], ["O", 0.8328, 0.1091, 0.2057], ["Si", 0.7212, 0.8358, 0.715], ["Si", 0.8987, 0.1019, 0.3276], ["Si", 0.3488, 0.7611, 0.6272], ["N", 0.4279, 0.4153, 0.5251], ["N", 0.5108, 0.9918, 0.6322], ["O", 0.837, 0.0287, 0.4263], ["O", 0.4563, 0.271, 0.3461], ["O", 0.1067, 0.975, 0.6984], ["O", 0.424, 0.8167, 0.5138], ["Al", 0.8169, 0.8273, 0.9387], ["Si", 0.6387, 0.2662, 0.7891], ["O", 0.5181, 0.3007, 0.132], ["Si", 0.0132, 0.5218, 0.9464], ["Si", 0.2171, 0.3814, 0.9977], ["O", 0.2685, 0.2578, 0.4638], ["N", 0.566, 0.2594, 0.6621], ["O", 0.518, 0.6958, 0.1247], ["Si", 0.4419, 0.4117, 0.8724], ["O", 0.1272, 0.2791, 0.0086], ["N", 0.2216, 0.3634, 0.6583], ["N", 0.8172, 0.7634, 0.7928], ["O", 0.7238, 0.5812, 0.3974], ["O", 0.6777, 0.7645, 0.2613], ["O", 0.2802, 0.9884, 0.9012], ["O", 0.2239, 0.8144, 0.6128], ["Si", 0.9209, 0.6745, 0.7478], ["Al", 0.4075, 0.6482, 0.0152], ["Al", 0.0007, 0.3455, 0.3242], ["Si", 0.5501, 0.8818, 0.5444], ["N", 0.3455, 0.1631, 0.7578], ["O", 0.1167, 0.5194, 0.2408], ["O", 0.2758, 0.3913, 0.119], ["O", 0.6738, 0.9632, 0.2045], ["N", 0.7074, 0.5668, 0.1719], ["O", 0.7859, 0.9196, 0.6203], ["O", 0.8499, 0.331, 0.6061], ["Al", 0.8213, 0.3407, 0.9181], ["Al", 0.7843, 0.4488, 0.6585], ["O", 0.088, 0.6914, 0.1135], ["O", 0.7738, 0.3656, 0.0477], ["Al", 0.6481, 0.0249, 0.9081], ["Si", 0.052, 0.8216, 0.0888], ["Si", 0.5295, 0.2199, 0.0212], ["Si", 0.3668, 0.3462, 0.4166], ["O", 0.4125, 0.8171, 0.7391], ["Si", 0.7834, 0.9135, 0.4815], ["O", 0.1731, 0.8073, 0.8309], ["O", 0.9021, 0.4253, 0.2575]]}, "structure_after_r2scan": {"lattice_angstrom": [[11.749, -0.082, -0.154], [-0.082, 11.6, 0.209], [-0.154, 0.209, 11.825]], "sites_fractional": [["O", 0.1705, 0.8604, 0.0423], ["Al", 0.3322, 0.4847, 0.628], ["O", 0.6292, 0.157, 0.2707], ["O", 0.3396, 0.5923, 0.1355], ["Si", 0.6514, 0.5152, 0.2992], ["O", 0.1304, 0.2915, 0.2562], ["Al", 0.8144, 0.4636, 0.1342], ["O", 0.8995, 0.1987, 0.9215], ["O", 0.9178, 0.2401, 0.3743], ["Al", 0.0341, 0.2606, 0.9041], ["O", 0.1202, 0.2028, 0.7967], ["O", 0.9408, 0.5376, 0.065], ["N", 0.5446, 0.3075, 0.8992], ["O", 0.6103, 0.7919, 0.631], ["O", 0.3294, 0.6323, 0.6247], ["O", 0.0279, 0.0589, 0.3249], ["O", 0.0118, 0.7629, 0.6796], ["O", 0.6547, 0.3748, 0.3007], ["Si", 0.836, 0.0982, 0.8438], ["Si", 0.6962, 0.0918, 0.1734], ["O", 0.0648, 0.3726, 0.4646], ["O", 0.95, 0.8152, 0.0073], ["O", 0.7433, 0.3699, 0.7943], ["O", 0.484, 0.0199, 0.8524], ["O", 0.9625, 0.4001, 0.8944], ["Al", 0.3546, 0.8458, 0.3502], ["Si", 0.5336, 0.4022, 0.6201], ["O", 0.3057, 0.4301, 0.3298], ["Al", 0.4665, 0.1415, 0.665], ["Al", 0.9459, 0.2771, 0.5198], ["O", 0.809, 0.9831, 0.923], ["Si", 0.4252, 0.6296, 0.2345], ["N", 0.6386, 0.9119, 0.4376], ["Al", 0.8083, 0.691, 0.3531], ["Si", 0.2481, 0.8512, 0.9343], ["O", 0.363, 0.7013, 0.3241], ["N", 0.0649, 0.1897, 0.5808], ["Si", 0.6606, 0.6971, 0.1374], ["O", 0.9911, 0.6246, 0.858], ["Si", 0.0556, 0.1085, 0.6984], ["N", 0.2309, 0.9286, 0.3474], ["N", 0.3026, 0.3605, 0.8815], ["O", 0.4035, 0.1545, 0.9955], ["Si", 0.5067, 0.9167, 0.7564], ["O", 0.3571, 0.7726, 0.958], ["Si", 0.1231, 0.8418, 0.705], ["O", 0.8409, 0.8053, 0.4386], ["Si", 0.1094, 0.9545, 0.2943], ["N", 0.7032, 0.1437, 0.8194], ["Si", 0.3661, 0.0875, 0.8829], ["Si", 0.1618, 0.2952, 0.5415], ["O", 0.9272, 0.0922, 0.7447], ["O", 0.4541, 0.5323, 0.9383], ["O", 0.1458, 0.4987, 0.9727], ["N", 0.6345, 0.893, 0.818], ["Si", 0.0045, 0.5803, 0.2006], ["Si", 0.6109, 0.8845, 0.2986], ["O", 0.7157, 0.7688, 0.036], ["O", 0.4502, 0.4497, 0.7325], ["O", 0.9256, 0.6594, 0.2749], ["O", 0.6442, 0.4807, 0.6154], ["O", 0.5164, 0.5454, 0.2992], ["Si", 0.2531, 0.2795, 0.7684], ["Si", 0.2118, 0.4024, 0.2325], ["O", 0.0328, 0.8885, 0.2024], ["N", 0.6304, 0.1118, 0.043], ["O", 0.8697, 0.5736, 0.6772], ["Si", 0.5625, 0.2767, 0.2646], ["O", 0.4777, 0.894, 0.281], ["O", 0.8327, 0.1173, 0.2061], ["Si", 0.7175, 0.8364, 0.7178], ["Si", 0.9001, 0.1076, 0.3285], ["Si", 0.3424, 0.7688, 0.6222], ["N", 0.4271, 0.4205, 0.5249], ["N", 0.5085, 0.998, 0.6297], ["O", 0.8357, 0.0362, 0.4291], ["O", 0.4613, 0.2675, 0.3545], ["O", 0.1052, 0.9814, 0.7028], ["O", 0.419, 0.8242, 0.5101], ["Al", 0.819, 0.823, 0.9417], ["Si", 0.6374, 0.2689, 0.7915], ["O", 0.5165, 0.2942, 0.1337], ["Si", 0.0134, 0.5237, 0.9479], ["Si", 0.2196, 0.3796, 0.9964], ["O", 0.2707, 0.2563, 0.4696], ["N", 0.564, 0.2647, 0.6651], ["O", 0.518, 0.6958, 0.1275], ["Si", 0.4429, 0.4155, 0.8716], ["O", 0.1315, 0.2729, 0.0076], ["N", 0.2207, 0.3684, 0.6551], ["N", 0.8143, 0.7613, 0.797], ["O", 0.7294, 0.5698, 0.3977], ["O", 0.6762, 0.758, 0.2674], ["O", 0.2749, 0.9874, 0.9034], ["O", 0.2177, 0.824, 0.61], ["Si", 0.9193, 0.6794, 0.7477], ["Al", 0.4101, 0.6466, 0.0172], ["Al", 0.0156, 0.3555, 0.3166], ["Si", 0.5464, 0.8883, 0.544], ["N", 0.3423, 0.1658, 0.7571], ["O", 0.114, 0.5018, 0.2493], ["O", 0.2809, 0.3864, 0.1178], ["O", 0.6845, 0.957, 0.2079], ["N", 0.7052, 0.5632, 0.1705], ["O", 0.7836, 0.9215, 0.622], ["O", 0.8493, 0.3413, 0.5944], ["Al", 0.8229, 0.3361, 0.9197], ["Al", 0.7846, 0.4531, 0.6555], ["O", 0.0829, 0.6782, 0.1342], ["O", 0.7732, 0.3575, 0.0474], ["Al", 0.6471, 0.0213, 0.9119], ["Si", 0.0545, 0.8085, 0.0944], ["Si", 0.5291, 0.2177, 0.0219], ["Si", 0.3712, 0.3441, 0.4193], ["O", 0.4074, 0.8193, 0.7353], ["Si", 0.7812, 0.9169, 0.4839], ["O", 0.1737, 0.8033, 0.8281], ["O", 0.9164, 0.4447, 0.2456]]}, "run_times": ["r²SCAN and HSE06 on the channel's crystal in our DFT code (4 atoms): 11 s on 16 vCPUs (Intel Xeon).", "melt, quench and vibrations of the glass with PET-MAD, 6 runs (118 atoms): 1,729 to 2,228 s each on 4 vCPUs (AMD EPYC).", "r²SCAN relaxation of the glass in our DFT code, 6 runs (118 atoms): 76 to 259 s each on 16 vCPUs (AMD EPYC, Intel Xeon).", "levels of the glass in our DFT code, once with HSE06 and twice with dielectric-dependent PBE0, 6 runs (118 atoms): 146 to 494 s each on 16 vCPUs (AMD EPYC, Intel Xeon).", "melt and quench of the insulator on the channel with PET-MAD, 10 runs (302 atoms): 1,035 to 1,381 s each on 16 vCPUs (AMD EPYC, Intel Xeon).", "r²SCAN relaxation of the stack in our DFT code, 10 runs (392 atoms): 375 to 962 s each on 16 vCPUs (AMD EPYC, Intel Xeon)."]}